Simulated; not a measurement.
{"formula": "Zr3CoIr2Al3", "space_group": "P-62m", "property": "magnetic moments under pressure", "method": {"name": "r²SCAN, from cells of slightly less and more volume with the shape and atoms relaxed, at 0 K", "program": "dft", "known_error": "In our tests of r²SCAN on three strongly magnetic metals, the net moment's fall with pressure was within 12% of the measured one in two of them, but three times too small in YFe₂, and in 29 crystals whose d ln m/d ln V was 1 or more, another meta-GGA found no magnetic order in half, and typically differed by a factor of two in the rest."}, "notes": ["The values leave out spin–orbit coupling.", "The remaining notes are on the crystal's structure and ground state.", "r²SCAN puts the magnetic metals Cr, Fe and Co too low in energy beside many of their compounds, so one that has been made can seem unstable, most of all where that element is among its competing phases.", "r²SCAN can give a metal moments that are too large, or that the real one lacks, and can choose the wrong order."], "values": {"log_moment_slope_with_log_volume": 5.09, "hydrostatic_bulk_modulus_GPa": 166}, "structure": {"cell": {"a": 7.078, "c": 3.477}, "sites": [["Zr", "3f", 0.403, 0, 0], ["Co", "1a", 0, 0, 0], ["Ir", "2d", "1/3", "2/3", 0.5], ["Al", "3g", 0.7545, 0, 0.5]], "relaxed_in": "r²SCAN", "starting_structure": "a calculated one from the Open Quantum Materials Database"}, "ground_state": {"method": "r²SCAN", "program": "dft", "energy_above_hull_meV_per_atom": 55, "magnetic_order": "antiferromagnetic"}, "notes_on_the_results": {"notes": ["With 2% less and more volume (steps of 0.02 in ln V), and the shape and atoms relaxed, in the same magnetic order, the pressure changes by +3.46 and −3.18 GPa, which is a bulk modulus of 166 GPa. Each 1% of volume changes a by 0.31% and c by 0.38%.", "The integral of the spin density's size, which is 0.11 μB per atom, changes by −9.89% when squeezed and by +10.45% when stretched, so d ln m/d ln V is 5.09."]}, "run_times": {"this_property": ["r²SCAN relaxation in a fixed cell, 8 runs (18 atoms, 300 k-points, spin-polarised): from 73 s (2 steps) to 2.0 min (4 steps) on 16 vCPUs (AMD EPYC), summing to 13 min."]}}